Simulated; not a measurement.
{"formula": "BaSr2CaCl8", "space_group": "Pmmm", "property": "relaxed structure and formation energy", "method": {"name": "r²SCAN+rVV10", "program": "dft"}, "notes": ["The hull is built from a list of measured and predicted phases of these elements, in the same method. Most of those were relaxed by a learned potential and then loosely by DFT, which in a few left the potential's cell as it was.", "A label such as Cl1 counts that element's sites, in the structure's order.", "The formation energy is relative to bcc Ba, fcc Sr (ferromagnetic in r²SCAN+rVV10, unlike the real metal; the moments lower that metal by about 8 meV per Sr atom), fcc Ca and Cl₂ molecules.", "Our list of phases has no other structure of this formula, so none was compared.", "The gap of a halide in r²SCAN+rVV10 is typically 25 to 35% too narrow, by our tests."], "values": {"formation_energy_eV_per_atom": -2.895, "energy_above_hull_meV_per_atom": 32, "cohesive_energy_eV_per_atom": 4.46, "band_gap_eV": 5.63, "gap_is_direct": true, "least_direct_gap_eV": 5.63, "density_g_per_cm3": 3.12, "volume_Å3_per_atom": 28.21, "magnetic_order": "none", "dimensions_of_bonding": 3, "is_polar": false, "nearest_neighbours_Å": {"Ca–Cl": 2.89, "Sr–Cl": 2.98, "Ba–Cl": 3.09}, "neighbours": {"Ba": "8 Cl (4 at 3.09 and 4 at 3.13 Å) [BaCl₈ cube]", "Sr": "8 Cl (2 at 2.98 and 6 at 3.03 Å) [SrCl₈ cube]", "Ca": "8 Cl (4 at 2.89 and 4 at 2.98 Å) [CaCl₈ cube]", "Cl1": "2 Sr at 3.03 Å and 2 Ba at 3.09 Å", "Cl2": "2 Sr at 2.98 Å and 2 Ca at 2.98 Å", "Cl3": "1 Ca at 2.89 Å, 2 Sr at 3.03 Å and 1 Ba at 3.13 Å"}, "lowest_mixture_of_other_formulas": [{"formula": "Ba2SrCl6", "space_group": "P-62m", "share_of_atoms": 0.375, "formation_energy_eV_per_atom": -3.001, "structure_is_by_analogy": true}, {"formula": "SrCl2", "space_group": "Pnma", "share_of_atoms": 0.375, "formation_energy_eV_per_atom": -2.932, "structure_is_by_analogy": true}, {"formula": "CaCl2", "space_group": "Pbca", "share_of_atoms": 0.25, "formation_energy_eV_per_atom": -2.808, "structure_is_by_analogy": true}], "energy_above_that_mixture_meV_per_atom": 32}, "structure": {"cell": {"a": 4.969, "b": 6.973, "c": 9.771}, "sites": [["Ba", "1a", 0, 0, 0], ["Sr", "2t", 0.5, 0.5, 0.2593], ["Ca", "1c", 0, 0, 0.5], ["Cl", "2o", 0.5, 0.2627, 0], ["Cl", "2p", 0.5, 0.237, 0.5], ["Cl", "4u", 0, 0.2515, 0.2655]], "relaxed_in": "r²SCAN+rVV10", "before_relaxation": {"source": "a calculated one from the Alexandria database", "space_group": "P2/m", "cell": {"a": 6.77, "b": 9.031, "c": 6.771, "beta": 90.32}, "sites": [["Ba", "1a", 0, 0, 0], ["Sr", "2l", 0.5, 0.2599, 0.5], ["Ca", "1b", 0, 0.5, 0], ["Cl", "2m", 0.3293, 0, 0.6943], ["Cl", "2n", 0.301, 0.5, 0.7121], ["Cl", "4o", 0.1865, 0.2736, 0.2029]]}}, "notes_on_the_results": {"notes": ["DFT reaches this structure both by itself and after a learned potential has taken the relaxation's first steps. No distortion of lower symmetry was looked for, except any that an order of spins or orbitals brings, so the crystal may be unstable against one.", "The crystal's relaxation began in space group P2/m with 12 atoms in the primitive cell, and ended within 0.03 Å of the higher symmetry of space group Pmmm.", "Through its 8 Cl, Ba shares edges with 2 Ba, 8 Sr and 2 Ca. Through its 8 Cl, Sr shares edges with 4 Ba, 4 Sr and 4 Ca. Through its 8 Cl, Ca shares edges with 2 Ba, 8 Sr and 2 Ca.", "The SrCl₂ in the mixture lies 9 meV per atom below a measured form, which is in space group Fm-3m (COD 1541509).", "The CaCl₂ in the mixture lies 10 meV per atom below a measured form, which is in space group Pnnm (COD 1011280).", "No moments survive from a start with parallel spins.", "The band gap is direct, at the zone-boundary point k = (0.5, 0, 0). Here k is in the reciprocal axes of the conventional cell."], "on_the_method": {"known_error": "On compounds with a large volume per atom in our tests, it missed measured formation enthalpies by 0.06 eV per atom and volumes by 1.7% on average. Its competing phases and elements may have used any of our builds. Put on one zero, their energies agreed within 0.13 meV per atom in nine of ten, but about one magnetic run in fifty ended in another state."}}, "run_times": {"relaxation_and_ground_state": ["The learned potential PET-MAD, first guess at the structure, which DFT may not use (12 atoms): 13 s on 4 vCPUs (Intel Xeon).", "r²SCAN+rVV10 single point, 2 runs (12 atoms, spin-polarised): 18 s (24 k-points) and 19 s (36 k-points) on 4 vCPUs (Intel Xeon).", "r²SCAN+rVV10 relaxation, 2 runs (12 atoms): 8 s (36 k-points, 6 steps) and 10 s (108 k-points, 2 steps) on 16 vCPUs (Intel Xeon).", "r²SCAN+rVV10 relaxation, 2 runs (12 atoms, 16 k-points): 11 s (2 steps) and 47 s (12 steps) on 4 vCPUs (Intel Xeon).", "r²SCAN+rVV10 single point with band energies (12 atoms, 36 k-points, bands at 74 k-points): 11 s on 16 vCPUs (Intel Xeon).", "r²SCAN+rVV10 single point with band energies (12 atoms, 36 k-points, bands at 10 k-points): 13 s on 4 vCPUs (Intel Xeon).", "Together these used 16 vCPU-minutes."]}}